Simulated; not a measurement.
{"material": "amorphous Ga₇Se₉₃", "nominal_atomic_percent": {"Ga": 7.0, "Se": 93.0}, "how_its_cells_were_made": "A learned potential (a NEP) cooled 6 melts of about 101 atoms (starting temperature 1200 K) at 0.7 K/ps, under 0.3 GPa, and another, PET-MAD, annealed them. VASP, in r²SCAN+rVV10 without spin, then relaxed each glass's atoms and volume at 0 K. The melts were cooled under a load, which was chosen to bring six trial glasses near their measured densities. So fast a quench leaves more disorder than a real glass has, and the composition may really crystallise or unmix.", "cell": "Number 1 of 6. One cell's values scatter about the glass's.", "atoms_in_the_cell": {"Ga": 8, "Se": 96}, "structure": {"method": "A learned potential's quench, last relaxed in r²SCAN+rVV10 by our DFT code.", "cubic_cell_side_angstrom": 14.627, "positions_angstrom": {"Ga": [[11.89, 1.59, 5.98], [5.82, 13.61, 6.84], [8.96, 2.19, 3.59], [8.68, 13.73, 1.73], [11.9, 14.58, 2.9], [9.27, 13.47, 5.52], [0.1, 10.46, 4.84], [12.53, 3.7, 3.23]], "Se": [[2.98, 9.63, 7.52], [7.74, 4.06, 8.56], [7.33, 0.91, 2.45], [13.19, 11.01, 13.42], [3.93, 8.2, 1.36], [0.95, 14.54, 10.08], [7.34, 12.02, 0.7], [2.35, 12.57, 3.34], [4.69, 6.56, 8.6], [10.48, 12.45, 7.35], [7.29, 2.41, 11.71], [13.0, 7.17, 3.96], [1.11, 4.53, 4.17], [2.94, 10.49, 13.45], [13.3, 10.15, 6.77], [10.0, 9.97, 1.26], [12.39, 0.99, 8.28], [12.14, 3.91, 5.53], [7.39, 1.94, 14.02], [1.45, 3.04, 8.66], [10.43, 9.61, 4.94], [0.95, 14.28, 2.36], [10.96, 2.13, 2.18], [7.6, 12.83, 9.92], [4.93, 8.78, 4.87], [10.51, 14.29, 8.77], [8.12, 4.05, 0.16], [4.45, 0.32, 11.61], [7.8, 7.39, 9.13], [8.21, 8.24, 13.03], [11.07, 3.78, 13.72], [4.41, 0.37, 5.43], [10.12, 7.52, 9.31], [5.75, 7.98, 2.71], [4.57, 13.54, 3.62], [13.28, 5.7, 8.42], [10.5, 9.7, 10.27], [14.48, 9.55, 12.16], [8.84, 9.28, 3.24], [12.52, 13.77, 0.72], [11.07, 3.23, 10.23], [13.26, 0.04, 4.78], [4.39, 12.31, 8.26], [1.49, 8.54, 4.36], [0.28, 7.35, 1.37], [10.24, 12.84, 3.35], [0.27, 9.76, 1.29], [6.22, 11.14, 9.04], [6.57, 4.72, 11.68], [4.02, 5.0, 7.05], [0.08, 3.57, 2.29], [5.85, 13.33, 12.47], [6.75, 2.47, 7.03], [13.34, 3.05, 13.91], [8.54, 4.52, 3.94], [4.13, 2.01, 14.61], [9.44, 1.23, 5.8], [10.9, 5.08, 11.79], [4.85, 4.82, 2.46], [14.53, 11.71, 8.03], [4.63, 2.88, 8.0], [13.3, 0.98, 12.81], [1.58, 14.01, 0.09], [1.43, 12.42, 5.56], [7.18, 12.34, 5.4], [10.39, 14.42, 14.49], [10.12, 8.18, 14.36], [10.08, 4.15, 8.34], [2.44, 13.57, 11.58], [13.42, 7.46, 11.88], [7.51, 6.92, 6.84], [1.47, 10.33, 9.15], [4.19, 10.56, 0.75], [9.9, 12.46, 13.07], [11.89, 12.36, 11.87], [14.54, 1.84, 10.96], [13.37, 7.74, 9.47], [4.46, 9.85, 11.75], [6.96, 9.08, 5.93], [5.49, 13.42, 0.27], [1.88, 1.63, 14.13], [11.62, 5.95, 2.37], [2.97, 6.64, 10.32], [13.0, 6.45, 0.42], [7.01, 0.16, 8.66], [0.8, 1.77, 6.77], [13.46, 10.75, 2.82], [0.97, 5.21, 7.94], [6.22, 4.56, 4.34], [11.29, 7.51, 5.53], [2.17, 2.67, 5.08], [8.55, 10.04, 11.51], [6.18, 5.09, 13.95], [4.47, 7.47, 11.9], [4.09, 2.57, 2.28], [1.81, 7.8, 6.55]]}}, "density": {"method": "The volume that VASP's r²SCAN+rVV10 gave after the learned potential's quench.", "known_error": "It was about 4% under the measured density in 32 chalcogenide glasses and films.", "g_per_cm3": 4.32}, "thermal_conductivity": {"method": "Calculated by the harmonic theory of Allen and Feldman, in r²SCAN+rVV10 without spin, by our plane-wave PAW DFT code. That relaxed the cell's atoms again at its volume, to 0.003 eV/Å, and found its force constants by perturbation theory, at 420 eV and Γ. They were interpolated to 4×4×4 wavevectors. The long-ranged forces of the Born charges are left out in this cell, where the filled and empty levels at that k-point, which may be a defect's, lie within 0.5 eV, and the levels there are smeared by 0.05 eV. A mode's diffusivity sums its couplings to the others by the heat flux, and we gave that sum's delta function a Gaussian's standard deviation of 0.34 meV, which is four spacings of the lower half of the modes. The modes have Bose–Einstein statistics, and the structure is frozen at every temperature. Anharmonicity, the long free paths of sound waves, any electrons' heat and a film's interfaces are left out.", "known_error": "It usually reads low, and it failed its check on changes. For about 35 chalcogenide glasses and films at room temperature, it gave a median of about 0.75 of the measured value, and 0.6 to 1.15 for eight in ten. Most bulk selenides read about 0.7, as did Ge₂Sb₂Te₅, the best-measured film, while one laboratory's films and two Te-rich glasses mostly read high. It followed the changes among bulk Ge–Ga–Se glasses, but among like tellurides it did worse than assuming none. Other temperatures are unchecked, and many such glasses soften or crystallise below 600 K.", "at_300_k_w_per_m_k": 0.14, "along_x_y_and_z_at_300_k_w_per_m_k": [0.141, 0.12, 0.16], "by_temperature_w_per_m_k": {"100 K": 0.13, "150 K": 0.136, "200 K": 0.138, "250 K": 0.14, "300 K": 0.14, "400 K": 0.141, "500 K": 0.141, "600 K": 0.141}}, "run_times": ["r²SCAN+rVV10 relaxation, perturbation theory and Allen–Feldman sums in our DFT code (104 atoms): 4,240 s on 16 vCPUs (AMD EPYC)."]}